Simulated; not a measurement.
{"formula": "CaInVCl6", "space_group": "P312", "property": "refractive index and optical absorption", "method": {"name": "r²SCAN+U+rVV10 by independent particles, moved to HSE06's gap, without excitons, local fields, phonons or spin–orbit coupling", "program": "dft", "known_error": "We have no test on magnets, and in our tests on 54 other crystals with direct gaps over 1.2 eV, it missed the refractive index measured below the gap by 3% on average."}, "notes": ["Spin–orbit coupling, which is left out, may change the gap and this spectrum.", "HSE06 can hold up moments and open a false gap in a compound that is really a metal, as many with one d electron or a mixed valence are.", "The onsets share the error of HSE06's gap. In our tests on 44 magnetic insulators of 3d metals, HSE06 missed the measured gap, mostly an edge of absorption, by 0.7 eV on average, and was usually too wide.", "Coordinates of k are in the reciprocal axes of the conventional cell.", "The remaining notes are on the crystal's structure and ground state.", "In our tests on five chlorides and bromides, the gap in r²SCAN with a U was up to 1.5 eV too narrow.", "r²SCAN+U+rVV10 can choose the wrong magnetic order, or give one to a crystal that really has none."], "caution": "Some of these results are doubtful; see the notes after them.", "structure": {"cell": {"a": 6.707, "c": 6.599}, "sites": [["Ca", "1a", 0, 0, 0], ["In", "1d", "1/3", "2/3", 0.5], ["V", "1e", "2/3", "1/3", 0], ["Cl", "6l", 0.3691, 0.0485, 0.7882]], "relaxed_in": "r²SCAN+U+rVV10 (U = 1 eV on V)", "starting_structure": "a calculated one from the Alexandria database"}, "values": {"refractive_index_at_long_wavelengths": 1.89, "electronic_permittivity": 3.56, "refractive_index_at_589_nm": 1.93, "refractive_index_at_589_nm_by_polarisation": {"across c": 1.87, "along c": 2.05}, "birefringence_at_long_wavelengths": 0.01, "birefringence_at_589_nm": 0.176, "abbe_number": null, "onset_of_direct_absorption_at_1_per_μm_eV": 1.82, "onset_above_band_gap_eV": 0.06, "onset_of_direct_absorption_at_10_per_μm_eV": 3.45, "direct_absorption_at_589_nm_per_μm": 2.7, "efficiency_of_an_ideal_solar_cell_0.5_μm_thick_by_direct_absorption_percent": 17.1}, "ground_state": {"method": "r²SCAN+U+rVV10", "program": "dft", "energy_above_hull_meV_per_atom": 115, "magnetic_order": "ferromagnetic", "kind_of_order_is_decided_in_this_method": false}, "notes_on_the_results": {"notes": ["Those differ slightly, which adds to the error of any difference between the runs, and can by itself fail a check.", "Every transition is moved up by 1.01 eV, which makes the least direct gap 1.80 eV, as in HSE06. The band gap in HSE06 is 1.76 eV, and without phonons nothing is absorbed between the two.", "The transition across r²SCAN+U+rVV10's least direct gap, at a point near k = (0.65, −0.33, 0.03), is weak: its Kane energy 2|p|²/m is 0.09 eV, as a mean over polarisations (0.14 across c and 0.00 along c). No transition at that point up to 3.0 eV higher has a mean Kane energy of 1 eV.", "Some polarisation reaches 1 per μm at 1.81 eV, and at 1.91 eV all of them do, a spread of 0.10 eV. By axis, it is first reached at 1.81 eV across c and 1.91 eV along c.", "Up to 9 eV, the mean ε₂, smoothed by 0.1 eV, has 5 peaks, of which the lowest in energy and the most prominent are 0.50 at 2.0 eV, 2.5 at 4.6 eV, 4.3 at 6.4 eV and 3.6 at 8.2 eV.", "Light of 589 nm lies above the direct gap, so the index there is the real part of a complex one, which we haven't tested and which can change fast with the wavelength. The mean index doesn't rise from 656 nm to 486, where it is 2.03 and 1.95, so it has no Abbe number.", "Sunlight (AM1.5G) offers 20.9 mA/cm² above the band gap of 1.76 eV, of which a film 500 nm thick on a mirror, with no reflection at its front, absorbs 12.9. With only the radiative loss of a perfect absorber with that gap, a film's efficiency would be 17.1%. That is as uncertain as the absorption near the edge.", "The shift exceeds the gap that it corrects, so the strength of the absorption near the edge is uncertain. Where that absorption is strong, the index is uncertain too, even at long wavelengths. In a magnet one shift for all transitions is crude, and those within an ion's own shell, which colour many such crystals, are missing.", "The remaining notes are on the crystal's structure and ground state.", "The magnetic order is undecided, since the lowest states are too close to rank with confidence."]}, "run_times": {"this_property": ["HSE06 single point with band energies (9 atoms, 36 k-points, bands at 4 k-points, spin-polarised): 3.0 min on 16 vCPUs (Intel Xeon).", "PBEsol+U single point (9 atoms, 12 k-points, spin-polarised): 15 s on 4 vCPUs (Intel Xeon).", "PBEsol+U search for the lowest filling of the orbitals (9 atoms, 12 k-points, spin-polarised, light settings): 20 s on 4 vCPUs (Intel Xeon).", "PBEsol+U single point (9 atoms, 12 k-points, spin-polarised): 7 s on 4 vCPUs (Intel Xeon).", "HSE06 single point with band energies (9 atoms, 36 k-points, bands at 4 k-points, spin-polarised): 78 s on 16 vCPUs (Intel Xeon).", "r²SCAN+U+rVV10 single point with independent-particle optics (9 atoms, 150 k-points, 96 bands, k·p interpolation between the k-points, spin-polarised): 2.4 min on 4 vCPUs (Intel Xeon).", "r²SCAN+U+rVV10 single point with independent-particle optics (9 atoms, 150 k-points, 1 k-point for the optics, 25 empty bands, spin-polarised): 2.0 min on 4 vCPUs (Intel Xeon).", "Together these used 89 vCPU-minutes."]}}